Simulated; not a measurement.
{"formula": "La2Pd4InSb3", "space_group": "P-4m2", "property": "band gap", "method": {"name": "HSE06, without phonons or spin–orbit coupling, but for the values that name the coupling", "program": "dft", "known_error": "In our tests HSE06 closed several narrow gaps, of up to 0.3 eV, and an optical one of 0.75 eV. A zero can also be false where the real crystal has a lower symmetry."}, "structure": {"cell": {"a": 4.537, "c": 11.022}, "sites": [["La", "2g", 0, 0.5, 0.2375], ["Pd", "1a", 0, 0, 0], ["Pd", "1b", 0.5, 0.5, 0], ["Pd", "2g", 0, 0.5, 0.6334], ["In", "1c", 0.5, 0.5, 0.5], ["Sb", "1d", 0, 0, 0.5], ["Sb", "2g", 0, 0.5, 0.8692]], "relaxed_in": "r²SCAN", "starting_structure": "a calculated one from the Alexandria database"}, "values": {"band_gap_eV": 0.0, "band_gap_with_spin_orbit_eV": 0.0}, "ground_state": {"method": "r²SCAN", "program": "dft", "energy_above_hull_meV_per_atom": 12, "band_gap_eV": 0.0, "band_gap_with_spin_orbit_eV": 0.0, "magnetic_order": "none"}, "notes_on_the_results": {"notes": ["When HSE06 is made self-consistent with spin–orbit coupling, there is still no gap."]}, "run_times": {"this_property": ["HSE06 single point with band energies (10 atoms, 72 k-points, bands at 7 k-points): 38 s on 16 vCPUs (AMD EPYC).", "r²SCAN+SOC single point with band energies (10 atoms, 150 k-points, with a search for the band edges over many further k-points): 42 s on 16 vCPUs (AMD EPYC).", "HSE06+SOC single point with band energies (10 atoms, 72 k-points, bands at 3 k-points): 2.9 min on 32 vCPUs (AMD EPYC).", "Together these used 1.9 vCPU-hours."]}}